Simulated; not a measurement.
{"formula": "K2Ni(CO3)2", "space_group": "R-3m", "property": "band gap", "method": {"name": "HSE06, without phonons or spin–orbit coupling", "program": "our DFT code", "known_error": "In our tests on 44 magnetic insulators of 3d metals, HSE06 missed the measured gap, mostly an edge of absorption, by 0.7 eV on average, and was usually too wide."}, "notes": ["Whether the gap is direct is judged in the zone of the magnetic cell, which is twice as large as the crystal's primitive cell and folds its bands.", "Excitations within a partly filled d shell can absorb light far below this gap.", "The remaining notes are on the crystal's structure and ground state.", "r²SCAN+U can choose the wrong magnetic order, or give one to a crystal that really has none."], "values": {"band_gap_eV": 4.61, "gap_type": "indirect", "least_direct_gap_eV": 4.83, "sizes_of_the_largest_moments_within_atomic_spheres_μB": {"Ni": 1.77}}, "structure": {"cell": {"a": 5.134, "c": 17.15}, "sites": [["K", "6c", 0, 0, 0.21], ["Ni", "3a", 0, 0, 0], ["C", "6c", 0, 0, 0.4034], ["O", "18h", 0.1449, 0.8551, 0.5942]], "relaxed_in": "r²SCAN+U (U = 2.4 eV on Ni)", "starting_structure": "a calculated one from the Alexandria database"}, "ground_state": {"method": "r²SCAN+U", "program": "our DFT code", "energy_above_hull_meV_per_atom": 24, "band_gap_eV": 3.21, "magnetic_order": "antiferromagnetic"}, "repeats": [{"of": "a hybrid functional", "report": ["VASP repeated HSE06 on the ground state's structure, at the same band edges, and found a gap of 4.62 eV. It ran on a coarse k-mesh. Its gap is corrected by the change in our DFT code's from that mesh to a finer one, which is under 0.01 eV and is included in that figure.", "Moments in HSE06: Ni 1.77 (1.76 before) μB, with a net moment of 0.00 μB per formula unit."], "run_times": {"this_calculation": ["Our DFT code, HSE06 single point with band energies (22 atoms, 6 k-points, bands at 3 k-points, spin-polarised): 22 s on 16 vCPUs (Intel Xeon)."]}}], "run_times": {"this_property": ["Our DFT code, HSE06 single point with band energies (22 atoms, 24 k-points, bands at 6 k-points, spin-polarised): 61 s on 16 vCPUs (Intel Xeon)."]}}